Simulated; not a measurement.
{"series": "Ions by the loss of OCH2CF3 from MMe3(OCH2CF3), in the gas", "what_changes": "the central atom, M", "about": "These values are gathered from the members' own records, and the series may have further members that aren't given here. A pair of members is compared in the methods that have both. The methods disagree on it if two put it in opposite orders, each by more than any stated margin, and it's otherwise too close to tell if one is within that margin. Signs are counted likewise. A percentage is null where the mean size is within the margin. Agreement between methods doesn't show that they're right.", "quantities": [{"quantity": "the threshold at 0 K of dissociative attachment, with the electron on what is lost, in eV", "methods_and_checks": ["A threshold is the least energy that an electron has to bring for the parts at rest, with no barrier or resonance calculated, and a negative one means that the step gives out energy. Single points in PySCF, in a triple-zeta basis with diffuse functions (quadruple zeta for CCSD(T)), on ωB97X-D3(BJ) structures, with a shared spin–orbit shift and, unless the value is vertical, zero-point energy. A member may never have been made. Each ion has the lowest form that any start reached. Other isomers weren't searched for, and may lie lower. Thresholds of attachment aren't checked against measurements."], "members": [{"member": "e⁻ + SiMe3(OCH2CF3) → SiMe3 + OCH2CF3⁻", "ωB97M-V": 2.75, "PBE0-D3(BJ)": 2.52, "r²SCAN-D4": 2.46, "B2GP-PLYP-D3(BJ)": 2.66}, {"member": "e⁻ + GeMe3(OCH2CF3) → GeMe3 + OCH2CF3⁻", "ωB97M-V": 1.71, "PBE0-D3(BJ)": 1.63, "r²SCAN-D4": 1.57, "B2GP-PLYP-D3(BJ)": 1.76}, {"member": "e⁻ + SnMe3(OCH2CF3) → SnMe3 + OCH2CF3⁻", "ωB97M-V": 1.3, "PBE0-D3(BJ)": 1.22, "r²SCAN-D4": 1.16, "B2GP-PLYP-D3(BJ)": 1.32}], "agreement": {"margin": 0.05, "all methods": {"on_each_member's_sign": {"agree": 3, "disagree": 0}, "on_each_pair's_order": {"agree": 3, "disagree": 0}}, "PBE0-D3(BJ) against ωB97M-V": {"on_each_member's_sign": {"agree": 3, "disagree": 0}, "on_each_pair's_order": {"agree": 3, "disagree": 0}, "mean_difference": -0.13, "mean_absolute_difference_as_percent_of_the_mean_size": 6.8, "mean_absolute_difference_in_changes_between_members_as_percent_of_their_mean_size": 10.3}, "r²SCAN-D4 against ωB97M-V": {"on_each_member's_sign": {"agree": 3, "disagree": 0}, "on_each_pair's_order": {"agree": 3, "disagree": 0}, "mean_difference": -0.19, "mean_absolute_difference_as_percent_of_the_mean_size": 9.9, "mean_absolute_difference_in_changes_between_members_as_percent_of_their_mean_size": 10.3}, "B2GP-PLYP-D3(BJ) against ωB97M-V": {"on_each_member's_sign": {"agree": 3, "disagree": 0}, "on_each_pair's_order": {"agree": 3, "disagree": 0}, "mean_difference": -0.00667, "mean_absolute_difference_as_percent_of_the_mean_size": 2.8, "mean_absolute_difference_in_changes_between_members_as_percent_of_their_mean_size": 9.7}}}, {"quantity": "the threshold at 0 K of dissociative ionisation, in eV", "methods_and_checks": ["A threshold is the least energy that an electron has to bring for the parts at rest, with no barrier or resonance calculated, and a negative one means that the step gives out energy. Single points in PySCF, in a triple-zeta basis with diffuse functions (quadruple zeta for CCSD(T)), on ωB97X-D3(BJ) structures, with a shared spin–orbit shift and, unless the value is vertical, zero-point energy. A member may never have been made. Each ion has the lowest form that any start reached. Other isomers weren't searched for, and may lie lower. The check that follows covers only the members that are marked as within it. On 16 measured thresholds of dissociative ionisation (of halomethanes, three hydrides and three carbonyls), ωB97M-V is off by a mean of 0.25 eV (2.1%), which passes the limit of 3% that was set beforehand, as do its trends."], "members": [{"member": "e⁻ + SiMe3(OCH2CF3) → SiMe3⁺ + OCH2CF3 + 2 e⁻", "ωB97M-V": 11.25, "PBE0-D3(BJ)": 11.09, "r²SCAN-D4": 11.12, "B2GP-PLYP-D3(BJ)": 11.31}, {"member": "e⁻ + GeMe3(OCH2CF3) → GeMe3⁺ + OCH2CF3 + 2 e⁻", "ωB97M-V": 10.4, "PBE0-D3(BJ)": 10.23, "r²SCAN-D4": 10.29, "B2GP-PLYP-D3(BJ)": 10.5}, {"member": "e⁻ + SnMe3(OCH2CF3) → SnMe3⁺ + OCH2CF3 + 2 e⁻", "ωB97M-V": 10.06, "PBE0-D3(BJ)": 9.85, "r²SCAN-D4": 9.93, "B2GP-PLYP-D3(BJ)": 10.1}], "agreement": {"margin": 0.05, "all methods": {"on_each_member's_sign": {"agree": 3, "disagree": 0}, "on_each_pair's_order": {"agree": 3, "disagree": 0}}, "PBE0-D3(BJ) against ωB97M-V": {"on_each_member's_sign": {"agree": 3, "disagree": 0}, "on_each_pair's_order": {"agree": 3, "disagree": 0}, "mean_difference": -0.18, "mean_absolute_difference_as_percent_of_the_mean_size": 1.7, "mean_absolute_difference_in_changes_between_members_as_percent_of_their_mean_size": 4.2}, "r²SCAN-D4 against ωB97M-V": {"on_each_member's_sign": {"agree": 3, "disagree": 0}, "on_each_pair's_order": {"agree": 3, "disagree": 0}, "mean_difference": -0.123, "mean_absolute_difference_as_percent_of_the_mean_size": 1.2, "mean_absolute_difference_in_changes_between_members_as_percent_of_their_mean_size": 1.7}, "B2GP-PLYP-D3(BJ) against ωB97M-V": {"on_each_member's_sign": {"agree": 3, "disagree": 0}, "on_each_pair's_order": {"agree": 3, "disagree": 0}, "mean_difference": 0.0667, "mean_absolute_difference_as_percent_of_the_mean_size": 0.6, "mean_absolute_difference_in_changes_between_members_as_percent_of_their_mean_size": 5.0}}}, {"quantity": "the threshold at 0 K of dissociative attachment, with the electron on what remains, in eV", "methods_and_checks": ["A threshold is the least energy that an electron has to bring for the parts at rest, with no barrier or resonance calculated, and a negative one means that the step gives out energy. Single points in PySCF, in a triple-zeta basis with diffuse functions (quadruple zeta for CCSD(T)), on ωB97X-D3(BJ) structures, with a shared spin–orbit shift and, unless the value is vertical, zero-point energy. A member may never have been made. Each ion has the lowest form that any start reached. Other isomers weren't searched for, and may lie lower. Thresholds of attachment aren't checked against measurements."], "members": [{"member": "e⁻ + SiMe3(OCH2CF3) → SiMe3⁻ + OCH2CF3", "ωB97M-V": 4.28, "PBE0-D3(BJ)": 4.13, "r²SCAN-D4": 4.14, "B2GP-PLYP-D3(BJ)": 4.38}, {"member": "e⁻ + GeMe3(OCH2CF3) → GeMe3⁻ + OCH2CF3", "ωB97M-V": 2.95, "PBE0-D3(BJ)": 2.87, "r²SCAN-D4": 2.8, "B2GP-PLYP-D3(BJ)": 3.09}, {"member": "e⁻ + SnMe3(OCH2CF3) → SnMe3⁻ + OCH2CF3", "ωB97M-V": 2.2, "PBE0-D3(BJ)": 2.08, "r²SCAN-D4": 2.01, "B2GP-PLYP-D3(BJ)": 2.24}], "agreement": {"margin": 0.05, "all methods": {"on_each_member's_sign": {"agree": 3, "disagree": 0}, "on_each_pair's_order": {"agree": 3, "disagree": 0}}, "PBE0-D3(BJ) against ωB97M-V": {"on_each_member's_sign": {"agree": 3, "disagree": 0}, "on_each_pair's_order": {"agree": 3, "disagree": 0}, "mean_difference": -0.117, "mean_absolute_difference_as_percent_of_the_mean_size": 3.7, "mean_absolute_difference_in_changes_between_members_as_percent_of_their_mean_size": 3.4}, "r²SCAN-D4 against ωB97M-V": {"on_each_member's_sign": {"agree": 3, "disagree": 0}, "on_each_pair's_order": {"agree": 3, "disagree": 0}, "mean_difference": -0.16, "mean_absolute_difference_as_percent_of_the_mean_size": 5.1, "mean_absolute_difference_in_changes_between_members_as_percent_of_their_mean_size": 2.4}, "B2GP-PLYP-D3(BJ) against ωB97M-V": {"on_each_member's_sign": {"agree": 3, "disagree": 0}, "on_each_pair's_order": {"agree": 3, "disagree": 0}, "mean_difference": 0.0933, "mean_absolute_difference_as_percent_of_the_mean_size": 3.0, "mean_absolute_difference_in_changes_between_members_as_percent_of_their_mean_size": 4.8}}}]}